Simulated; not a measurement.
{"step": "Rh(CH2CHCHCH2)* + O* → Rh* + CH2CHCHCH2O*", "face": "Rh(211)", "about": "Part of a network of reactions for the thermal atomic layer deposition of Rh on itself. The slab was cut from the crystal at rev-vdW-DF2's lattice (a = 3.811 Å), and is 8.4 Å thick, with its lowest 50% of atoms held. It has (111) terraces three atoms wide, between (100) steps. In rev-vdW-DF2's tests of this slab with Cl, CO and an adatom, a finer k-mesh than the energies' moved an energy of adsorption by up to 0.02 eV (1.3%), a wider cell (where the site was the same) by 0.006 eV (0.4%), and more held layers by 0.03 eV (1.7%), where the percentages are of those energies' mean size. The clean slab has no moment in rev-vdW-DF2, but r²SCAN+rVV10 has a magnetic state that is 2 meV an atom lower, which isn't used.", "method": "Plane-wave PAW DFT in our DFT code. rev-vdW-DF2 made the structures and vibrations, from starts that learned potentials proposed, and r²SCAN+rVV10, optB88-vdW and RPBE are single points on those structures. optB88-vdW is close kin to rev-vdW-DF2, so their agreement shows little, and RPBE has no dispersion, so it binds large fragments too weakly. A star marks what is adsorbed. Each fragment is alone in its cell on a clean face, where a film that grows is crowded and rough. Energies are electronic, with no zero-point energy unless they say so. The slab is Rh72, with its lowest 36 atoms held, in a cell of 1.07 nm² by 25 Å, with a dipole correction. Its k-mesh is 2×2 shifted for structures and 3×3 for energies, which are extrapolated from a Gaussian smearing of 0.2 eV. Each energy had a search for lower electronic states. rev-vdW-DF2's also tested for a magnet, and the other methods have spin only where it found one. Wavenumbers are with the slab held still, so by the reduced mass the stretch of a bond to one of its atoms is too low, by up to about half where that atom is much the lighter. Reactants and products are each at their lowest found, and apart, from runs that aren't among those timed here. Atoms count as bonded within 1.22 times the sum of their covalent radii plus 0.1 Å, and hollows of different stacking aren't told apart.", "search": "The learned potential PET-MAD began 32 scans, and refined the lowest, which it also tried at 24 other places. Another learned potential climbed from 32 copies of the lowest tops. DFT tried 2 of the lowest paths, and a lower one may exist. Moves between sites and conformers are taken to be faster than the step. One calculator jumped between all these structures, which is the likely cause of any warning on its trajectory's energy.", "known_errors": ["Against 15 barriers of small molecules on Ru, Rh, Ir and NiAl, derived from measurements (three are those of functionals that match molecular beams, one of them RPBE), the mean absolute error was 0.41 eV (46% of the mean size) in rev-vdW-DF2, 0.50 (55%) in r²SCAN+rVV10, 0.35 (39%) in optB88-vdW and 0.16 (18%) in RPBE. On average rev-vdW-DF2 put the 7 from the gas 0.56 eV (77%) too low, the 5 splittings on the surface 0.29 eV (31%) too low and the 3 recombinations 0.28 eV (22%) too high. In rev-vdW-DF2, 29 differences between them of over 0.2 eV (0.87 on average) were 58% off, and 86% had the right sign. So rev-vdW-DF2 missed our pass mark (0.2 eV and 25%, with differences under 50% off and 85% right in sign). RPBE met it. Trends between faces are barely tested. No measured case had a halogen, a precursor or a large ligand, or was on Mo or a silicide.", "In all 26 whole reactions that were checked against tabulated enthalpies (of metal halides, carbonyls and RuO₄), all four methods put the way from the gaseous precursor to the film too far uphill, by a mean 1.6 to 1.9 eV a molecule (47% to 57% of the mean size). Their spread doesn't show this error, and how it's shared among the steps is unknown.", "A random 162 steps were searched again on PET-MAD alone, about three times as hard and from another seed. In rev-vdW-DF2 its top was over 0.1 eV lower (about 14% of a typical barrier) in 24, and that much higher in 11. Only 10 of the lower ones were converged saddles that lead to the products, and those were at most 0.5 eV lower.", "As a test of the program alone, VASP made r²SCAN+rVV10 single points on the same structures for 1099 steps of smaller fragments without spin. Its barriers differed from our DFT code's by a mean 0.004 eV (0.6% of their mean size), and by at most 0.03."], "outcome": "The top is a saddle that was converged on DFT's forces, with a negative curvature along its mode. DFT relaxations from its two sides gave the structures before and after it. Those could stop at 0.05 eV/Å, so either may be a shelf and no true minimum. It's the highest point of a path of several stages, not all of which DFT followed.", "top_above_the_reactants_eV": {"rev-vdW-DF2": 1.89, "r²SCAN+rVV10": 1.99, "optB88-vdW": 1.86, "RPBE": 2.09, "range": "0.23 eV, 12% of their mean size (0.13 eV without RPBE)"}, "reaction_energy_eV": {"rev-vdW-DF2": 0.69, "r²SCAN+rVV10": 0.65, "optB88-vdW": 0.7, "RPBE": 0.82, "range": "0.17 eV, 24% of their mean size (0.05 eV without RPBE)", "signs": "agree"}, "rates": {"about": "By transition-state theory, at kT/h over the highest in free energy of the top and the two sides, with no tunnelling, diffusion or count of equivalent paths. Where two fragments meet, a constant is per site, and is to be multiplied by both coverages. The adsorbate's atoms vibrate harmonically on a rigid slab, with imaginary modes and those under 50 cm⁻¹ raised to that, which understates the entropy of what is loosely bound.", "°C": [200, 300, 400], "forward": {"rev-vdW-DF2_zero_point_change_to_the_top_eV": -0.03, "rev-vdW-DF2_prefactor_over_the_top_at_300_°C_per_s": "3.2e+12", "log10_rate_constant_per_s": {"rev-vdW-DF2": [-7.3, -3.8, -1.4], "r²SCAN+rVV10": [-8.4, -4.7, -2.1], "optB88-vdW": [-7.0, -3.6, -1.2], "RPBE": [-9.5, -5.6, -2.9], "range": [2.5, 2.0, 1.7], "range_without_RPBE": [1.4, 1.1, 0.9]}}, "backward": {"rev-vdW-DF2_zero_point_change_to_the_top_eV": -0.11, "rev-vdW-DF2_prefactor_over_the_top_at_300_°C_per_s": "9.3e+12", "log10_rate_constant_per_s": {"rev-vdW-DF2": [1.3, 3.4, 4.9], "r²SCAN+rVV10": [-0.2, 2.2, 3.8], "optB88-vdW": [1.7, 3.7, 5.2], "RPBE": [0.5, 2.8, 4.4], "range": [1.9, 1.5, 1.4], "range_without_RPBE": [1.9, 1.5, 1.4]}}}, "in_rev-vdW-DF2": {"apart": {"Rh(CH2CHCHCH2)*": "Rh to 5 Rh; C to 1 Rh (×2)", "O*": "O to 2 Rh", "Rh*": "Rh to 5 Rh", "CH2CHCHCH2O*": "C to 1 Rh (×3); O to 2 Rh"}, "along_the_path": {"before": {"eV_against_the_top_on_the_structures_mesh": -1.78, "parting_Rh1–C5_Å": 2.18, "forming_C2–O12_Å": 4.1, "bonded": "Rh to 5 Rh; C to 1 Rh; C to 2 Rh; H to 1 Rh; O to 3 Rh"}, "top": {"eV_against_the_top_on_the_structures_mesh": 0.0, "parting_Rh1–C5_Å": 2.34, "forming_C2–O12_Å": 2.0, "bonded": "Rh to 5 Rh; C to 1 Rh; O to 3 Rh"}, "after": {"eV_against_the_top_on_the_structures_mesh": -0.75, "parting_Rh1–C5_Å": 2.15, "forming_C2–O12_Å": 1.44, "bonded": "Rh to 5 Rh; C to 1 Rh; O to 2 Rh"}}, "at_the_top": {"bonds_to_the_slab_Å": {"Rh1–Rh(s)": [2.51, 2.62, 2.63, 2.65, 2.82], "C9–Rh(s)": [2.12], "O12–Rh(s)": [2.02, 2.06, 2.21]}, "own_bonds_Å": {"Rh1–C5": 2.34, "C2–C5": 1.41, "Rh1–C7": 2.08, "C5–C7": 1.45, "C7–C9": 1.47}, "bader_charge_e": -0.58, "bader_charges_e": {"Rh1": 0.12, "C2": 0.1, "C5": -0.08, "C7": -0.08, "C9": -0.11, "O12": -0.78}, "work_function_eV": {"clean": 5.15, "with_it": 4.45}, "d_band_centre_of_the_bonded_atoms_when_clean_eV": -1.73, "largest_move_of_a_slab_atom_Å": 0.12, "wavenumbers_cm-1": "426i 64 97 111 132 165 173 225 290 293 346 375 413 453 476 610 754 791 874 925 946 983 1006 1075 1157 1207 1266 1374 1395 1447 2853 2954 2967 3029 3034 3124", "structure_Å": "Rh1 0.00 0.00 0.78; C2 2.65 0.15 2.61; H3 3.64 -0.18 2.94; H4 2.26 1.04 3.09; C5 1.77 -0.82 2.07; H6 2.26 -1.65 1.54; C7 0.41 -1.12 2.48; H8 -0.05 -0.53 3.28; C9 -0.10 -2.46 2.19; H10 -1.04 -2.72 2.71; H11 0.65 -3.27 2.30; O12 3.74 0.93 1.12; Rh(s) 0.89 -0.77 -1.44; Rh(s) -1.22 0.96 -1.35; Rh(s) 1.18 1.81 -0.72; Rh(s) -2.61 -0.77 0.04; Rh(s) -0.55 -2.51 0.12; Rh(s) 3.31 0.08 -0.71; Rh(s) 5.68 0.88 0.07; Rh(s) 3.59 2.64 0.04"}}, "run_times": ["a search for a fragment's poses with the learned potential PET-MAD (83 atoms): 600 s on 16 vCPUs (AMD EPYC).", "a search for a step's saddles with the learned potential PET-MAD (84 atoms): 1,802 s on 16 vCPUs (AMD EPYC).", "rev-vdW-DF2 search for a saddle and its ends in our DFT code, with the learned potential PET-MAD choosing the steps (84 atoms): 3,747 s on 16 vCPUs (Intel Xeon).", "rev-vdW-DF2 relaxation of a slab in our DFT code (72 atoms): 34 s on 16 vCPUs (AMD EPYC).", "rev-vdW-DF2 single point on a slab in our DFT code, with a search for lower electronic states, 3 runs (72 to 84 atoms): 25 to 500 s each on 16 vCPUs (AMD EPYC, Intel Xeon).", "r²SCAN+rVV10 single point on a slab in our DFT code, with a search for lower electronic states, 2 runs (72 to 84 atoms): 122 to 225 s each on 16 vCPUs (AMD EPYC).", "optB88-vdW single point on a slab in our DFT code, with a search for lower electronic states, 2 runs (72 to 84 atoms): 38 to 116 s each on 16 vCPUs (AMD EPYC, Intel Xeon).", "RPBE single point on a slab in our DFT code, with a search for lower electronic states, 2 runs (72 to 84 atoms): 29 to 67 s each on 16 vCPUs (AMD EPYC).", "searches for saddles and their ends with a learned potential, and not DFT (84 atoms): 32 s on one shared H100.", "rev-vdW-DF2 force constants of an adsorbate by finite differences in our DFT code, 2 runs (84 atoms): 698 to 1,256 s each on 16 vCPUs (AMD EPYC, Intel Xeon)."]}